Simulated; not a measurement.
{"formula": "MnPd4", "space_group": "I4/m", "property": "surface energy and work function", "of": {"face": "(1 1 0)", "terminations": ["Pd, with Mn at 0.86 Å beneath it as cut", "Pd, with Pd at 0.87 Å, Pd at 1.75 Å and Mn at 2.61 Å beneath it as cut"]}, "method": {"name": "r²SCAN on a slab", "program": "dft", "known_error": "In our r²SCAN tests on four faces of Fe and Ni, work functions were 0.25 to 1.0 eV too low, and Fe's mean surface energy matched measurement; other magnets' are untested."}, "notes": ["The slab was started in the crystal's magnetic order, and no other was tried at the face.", "The surface stress is rough: in our test on one face of a metal, it went from 0.8 to 1.9 N/m with the mesh and the thickness.", "The moments are sizes, for each element's outermost atoms, however deep those lie. Each is within a sphere whose radius is about 0.4 of its atom's shortest bond, so a change in that bond at the face changes the value by that alone.", "The cut breaks 40.9 Pd–Pd (2.75 to 2.78 Å) and 17.5 Mn–Pd (2.75 to 2.76 Å) bonds per nm², for the two new faces together.", "The slab's two sides differ, so its energy and stress are their means, and any pair of numbers is in the order of the terminations.", "The slab is bare and stoichiometric. A learned potential (PET-OMat) chose its cut and starting positions, from which r²SCAN relaxed it, with its middle held. A reconstruction may have been missed, and no other thickness was tried.", "The remaining notes are on the crystal's structure and ground state.", "A non-collinear magnetic order, of which none was calculated, may be lower.", "r²SCAN can give a metal moments that are too large, or that the real one lacks, and can choose the wrong order."], "values": {"mean_surface_energy_J_per_m2": 1.83, "work_function_eV": [4.41, 4.75], "mean_tensile_surface_stress_averaged_over_directions_N_per_m": 1.7, "outer_atoms_move_out_from_slab_middle_A": [{"Pd": -0.05}, {"Pd": -0.18}], "moment_within_spheres_of_topmost_atoms_μB": [{"Mn": 4.28}, {"Mn": 4.12}], "their_moment_within_spheres_in_the_crystal_μB": [{"Mn": 4.21}, {"Mn": 4.21}]}, "structure": {"cell": {"a": 6.155, "c": 3.932}, "sites": [["Mn", "2a", 0, 0, 0], ["Pd", "8h", 0.2009, 0.3987, 0]], "relaxed_in": "r²SCAN", "starting_structure": "a calculated one, made by putting other elements into a structure from the Materials Project or the Crystallography Open Database and relaxing it with the learned potential PET-OMat", "slab": {"atoms": 30, "thickness_A": 13.1, "surface_cell": {"a": 3.93, "b": 8.71, "gamma": 90.0}}}, "ground_state": {"method": "r²SCAN", "program": "dft", "energy_above_hull_meV_per_atom": 9, "magnetic_order": "antiferromagnetic"}, "notes_on_the_results": {"notes": ["Another cut of this face gives 1.86 J/m², as the mean of its two sides.", "Another cut of this face gives 1.88 J/m²."]}, "run_times": {"this_property": ["The learned potential PET-OMat, first guess at the structure, which DFT may not use (10 atoms): 7 s on 4 vCPUs (Intel Xeon).", "The learned potential PET-OMat, screening and relaxations of candidate slabs, 3 runs (at most 96 atoms): from 42 s (1 face) to 85 s (15 faces) on 16 vCPUs, summing to 2.9 min.", "r²SCAN relaxation in a fixed cell (50 atoms, 20 k-points, spin-polarised, cell with vacuum, 4 steps): 3.5 min on 16 vCPUs (Intel Xeon).", "r²SCAN relaxation in a fixed cell (40 atoms, 30 k-points, spin-polarised, cell with vacuum, 4 steps): 8 s on one H100 GPU.", "r²SCAN single point, 3 runs (spin-polarised): from 35 s (10 atoms, 1,392 k-points) to 5.0 min (40 atoms, 72 k-points, cell with vacuum) on 16 vCPUs, summing to 9.4 min.", "r²SCAN single point (10 atoms, 1,440 k-points, spin-polarised): 5 s on one H100 GPU.", "r²SCAN relaxation in a fixed cell, 4 runs (spin-polarised, cell with vacuum, 4 steps): from 71 s to 2.4 min (both of those: 30 atoms, 50 k-points) on 16 vCPUs (AMD EPYC), summing to 7.2 min.", "r²SCAN single point, 5 runs (spin-polarised): from 30 s (10 atoms, 1,470 k-points) to 3.6 min (40 atoms, 72 k-points, cell with vacuum) on 16 vCPUs (AMD EPYC), summing to 12 min.", "Together these used 9.4 vCPU-hours and 13 s of an H100.", "These runs were for 6 cuts of its faces together."]}}